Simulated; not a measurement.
{"series": "Wet etching by HF, with 3 further water molecules: SiF₃ bound to a glass's dopant through O", "what_changes": "the group that leaves", "about": "These values are gathered from the members' own records, and the series may have further members that aren't given here. A pair of members is compared in the methods that have both. The methods disagree on it if two put it in opposite orders, each by more than any stated margin, and it's otherwise too close to tell if one is within that margin. Signs are counted likewise. A percentage is null where the mean size is within the margin. Agreement between methods doesn't show that they're right.", "quantities": [{"quantity": "the free-energy barrier at 25 °C, in kJ/mol, as the largest rise from the separate reactants, their complex or an intermediate", "methods_and_checks": ["Each cluster is a free molecule, whose name gives the bond that breaks after a dash, or as atoms 1 and 2 of its SMILES, and one step's rate isn't a film's etch rate. The functionals' values are def2-TZVPD single points by PySCF 2.15.1, in SMD water unless another continuum is named, on B3LYP-D4's structures, which a learned potential proposed, and with B3LYP-D4's vibrations. Any CCSD(T) is Psi4 1.11's DLPNO, with MP2's correction to the basis limit and ωB97M-V's solvation. The separate reactants are the cluster alone, and the etchant with its waters, each at 1 mol/L but for water, which is pure. Every method's barrier is along the path whose top is the lowest found by ωB97M-V, though it may start from a minimum beside that path, and every method's highest free energy is on that same path, which needn't be the lowest by the other methods. These calculations missed their check against measurements. ωB97M-V's barriers are 13 kJ/mol (17%) off on average for molecules in water, and order 49 of 53 clearly different pairs rightly, but its differences are about as far off as the measured ones are large. Against films' etch rates it's 27 kJ/mol (30%) off for Si, Ge and their compounds, and 44 (54%) too low for metals' oxides. It orders only 24 of 35 clear pairs of films rightly, and wrongly makes nitride faster than silica in dilute HF, and Ge slower than Si in H₂O₂."], "members": [{"member": "SiF₃–OSi(OH)₃", "note": "Associative.", "ωB97M-V": 27.2, "PBE0-D3(BJ)": 35.4, "r²SCAN-D4": 28.3, "LC-ωPBE-D3(BJ)": 31.3, "CCSD(T)": 35.8, "ωB97M-V in C-PCM": 34.0}, {"member": "SiF₃–OB(OH)₂", "note": "Associative.", "ωB97M-V": 29.7, "PBE0-D3(BJ)": 33.2, "r²SCAN-D4": 27.2, "LC-ωPBE-D3(BJ)": 34.1, "CCSD(T)": 38.8, "ωB97M-V in C-PCM": 37.1}, {"member": "SiF₃–OB(OH)₃⁻", "note": "Associative.", "ωB97M-V": 23.5, "PBE0-D3(BJ)": 28.1, "r²SCAN-D4": 24.0, "LC-ωPBE-D3(BJ)": 27.0, "ωB97M-V in C-PCM": 26.2}, {"member": "SiF₃–OPO(OH)₂", "note": "Associative. Its record lists a doubt.", "ωB97M-V": 39.5, "PBE0-D3(BJ)": 38.9, "r²SCAN-D4": 36.4, "LC-ωPBE-D3(BJ)": 38.7, "ωB97M-V in C-PCM": 48.8}, {"member": "SiF₃–OAs(OH)₂", "note": "Associative. Its record lists a doubt.", "ωB97M-V": 43.1, "PBE0-D3(BJ)": 42.0, "r²SCAN-D4": 33.6, "LC-ωPBE-D3(BJ)": 45.4, "ωB97M-V in C-PCM": 46.5}, {"member": "SiF₃–OGe(OH)₃", "note": "Associative. Its record lists a doubt.", "ωB97M-V": 32.6, "PBE0-D3(BJ)": 32.7, "r²SCAN-D4": 28.0, "LC-ωPBE-D3(BJ)": 35.0, "ωB97M-V in C-PCM": 42.5}, {"member": "SiF₃–OSO₂OH", "note": "Associative.", "ωB97M-V": 19.3, "PBE0-D3(BJ)": 22.9, "r²SCAN-D4": 17.4, "LC-ωPBE-D3(BJ)": 20.5, "ωB97M-V in C-PCM": 28.6}], "agreement": {"margin": 4.0, "all methods": {"on_each_member's_sign": {"agree": 7, "disagree": 0}, "on_each_pair's_order": {"agree": 10, "disagree": 0, "too_close_to_tell": 11}}, "PBE0-D3(BJ) against ωB97M-V": {"on_each_member's_sign": {"agree": 7, "disagree": 0}, "on_each_pair's_order": {"agree": 15, "disagree": 0, "too_close_to_tell": 6}, "mean_difference": 2.61, "mean_absolute_difference_as_percent_of_the_mean_size": 10.1, "mean_absolute_difference_in_changes_between_members_as_percent_of_their_mean_size": 38.4}, "r²SCAN-D4 against ωB97M-V": {"on_each_member's_sign": {"agree": 7, "disagree": 0}, "on_each_pair's_order": {"agree": 14, "disagree": 0, "too_close_to_tell": 7}, "mean_difference": -2.86, "mean_absolute_difference_as_percent_of_the_mean_size": 10.8, "mean_absolute_difference_in_changes_between_members_as_percent_of_their_mean_size": 39.7}, "LC-ωPBE-D3(BJ) against ωB97M-V": {"on_each_member's_sign": {"agree": 7, "disagree": 0}, "on_each_pair's_order": {"agree": 15, "disagree": 0, "too_close_to_tell": 6}, "mean_difference": 2.44, "mean_absolute_difference_as_percent_of_the_mean_size": 8.7, "mean_absolute_difference_in_changes_between_members_as_percent_of_their_mean_size": 20.8}, "ωB97M-V in C-PCM against ωB97M-V": {"on_each_member's_sign": {"agree": 7, "disagree": 0}, "on_each_pair's_order": {"agree": 15, "disagree": 0, "too_close_to_tell": 6}, "mean_difference": 6.97, "mean_absolute_difference_as_percent_of_the_mean_size": 22.7, "mean_absolute_difference_in_changes_between_members_as_percent_of_their_mean_size": 33.0}, "CCSD(T) against ωB97M-V": {"on_each_member's_sign": {"agree": 2, "disagree": 0}, "on_each_pair's_order": {"agree": 0, "disagree": 0, "too_close_to_tell": 1}, "mean_difference": 8.85, "mean_absolute_difference_as_percent_of_the_mean_size": 31.1, "mean_absolute_difference_in_changes_between_members_as_percent_of_their_mean_size": null}}}, {"quantity": "the path's highest free energy above the separate reactants at 25 °C, in kJ/mol", "methods_and_checks": ["Each cluster is a free molecule, whose name gives the bond that breaks after a dash, or as atoms 1 and 2 of its SMILES, and one step's rate isn't a film's etch rate. The functionals' values are def2-TZVPD single points by PySCF 2.15.1, in SMD water unless another continuum is named, on B3LYP-D4's structures, which a learned potential proposed, and with B3LYP-D4's vibrations. Any CCSD(T) is Psi4 1.11's DLPNO, with MP2's correction to the basis limit and ωB97M-V's solvation. The separate reactants are the cluster alone, and the etchant with its waters, each at 1 mol/L but for water, which is pure. Every method's barrier is along the path whose top is the lowest found by ωB97M-V, though it may start from a minimum beside that path, and every method's highest free energy is on that same path, which needn't be the lowest by the other methods. These calculations missed their check against measurements. ωB97M-V's barriers are 13 kJ/mol (17%) off on average for molecules in water, and order 49 of 53 clearly different pairs rightly, but its differences are about as far off as the measured ones are large. Against films' etch rates it's 27 kJ/mol (30%) off for Si, Ge and their compounds, and 44 (54%) too low for metals' oxides. It orders only 24 of 35 clear pairs of films rightly, and wrongly makes nitride faster than silica in dilute HF, and Ge slower than Si in H₂O₂."], "members": [{"member": "SiF₃–OSi(OH)₃", "ωB97M-V": 24.3, "PBE0-D3(BJ)": 28.1, "r²SCAN-D4": 19.2, "LC-ωPBE-D3(BJ)": 27.0, "CCSD(T)": 35.8, "ωB97M-V in C-PCM": 34.0}, {"member": "SiF₃–OB(OH)₂", "ωB97M-V": 29.7, "PBE0-D3(BJ)": 33.2, "r²SCAN-D4": 24.2, "LC-ωPBE-D3(BJ)": 34.1, "CCSD(T)": 38.8, "ωB97M-V in C-PCM": 37.1}, {"member": "SiF₃–OB(OH)₃⁻", "ωB97M-V": 18.4, "PBE0-D3(BJ)": 18.5, "r²SCAN-D4": 9.9, "LC-ωPBE-D3(BJ)": 22.1, "ωB97M-V in C-PCM": 10.0}, {"member": "SiF₃–OPO(OH)₂", "ωB97M-V": 1.6, "PBE0-D3(BJ)": -1.0, "r²SCAN-D4": -7.9, "LC-ωPBE-D3(BJ)": 2.5, "ωB97M-V in C-PCM": 8.7}, {"member": "SiF₃–OAs(OH)₂", "ωB97M-V": 43.1, "PBE0-D3(BJ)": 42.0, "r²SCAN-D4": 33.6, "LC-ωPBE-D3(BJ)": 45.4, "ωB97M-V in C-PCM": 46.5}, {"member": "SiF₃–OGe(OH)₃", "ωB97M-V": 32.6, "PBE0-D3(BJ)": 31.9, "r²SCAN-D4": 22.5, "LC-ωPBE-D3(BJ)": 35.0, "ωB97M-V in C-PCM": 42.5}, {"member": "SiF₃–OSO₂OH", "ωB97M-V": -17.7, "PBE0-D3(BJ)": -19.3, "r²SCAN-D4": -27.5, "LC-ωPBE-D3(BJ)": -18.0, "ωB97M-V in C-PCM": 6.8}], "agreement": {"margin": 4.0, "all methods": {"on_each_member's_sign": {"agree": 5, "disagree": 2}, "on_each_pair's_order": {"agree": 14, "disagree": 0, "too_close_to_tell": 7}}, "PBE0-D3(BJ) against ωB97M-V": {"on_each_member's_sign": {"agree": 6, "disagree": 0, "too_close_to_tell": 1}, "on_each_pair's_order": {"agree": 19, "disagree": 0, "too_close_to_tell": 2}, "mean_difference": 0.2, "mean_absolute_difference_as_percent_of_the_mean_size": 8.0, "mean_absolute_difference_in_changes_between_members_as_percent_of_their_mean_size": 12.0}, "r²SCAN-D4 against ωB97M-V": {"on_each_member's_sign": {"agree": 6, "disagree": 0, "too_close_to_tell": 1}, "on_each_pair's_order": {"agree": 19, "disagree": 0, "too_close_to_tell": 2}, "mean_difference": -8.29, "mean_absolute_difference_as_percent_of_the_mean_size": 34.6, "mean_absolute_difference_in_changes_between_members_as_percent_of_their_mean_size": 9.6}, "LC-ωPBE-D3(BJ) against ωB97M-V": {"on_each_member's_sign": {"agree": 6, "disagree": 0, "too_close_to_tell": 1}, "on_each_pair's_order": {"agree": 20, "disagree": 0, "too_close_to_tell": 1}, "mean_difference": 2.3, "mean_absolute_difference_as_percent_of_the_mean_size": 10.0, "mean_absolute_difference_in_changes_between_members_as_percent_of_their_mean_size": 7.9}, "ωB97M-V in C-PCM against ωB97M-V": {"on_each_member's_sign": {"agree": 5, "disagree": 1, "too_close_to_tell": 1}, "on_each_pair's_order": {"agree": 15, "disagree": 0, "too_close_to_tell": 6}, "mean_difference": 7.66, "mean_absolute_difference_as_percent_of_the_mean_size": 42.1, "mean_absolute_difference_in_changes_between_members_as_percent_of_their_mean_size": 44.7}, "CCSD(T) against ωB97M-V": {"on_each_member's_sign": {"agree": 2, "disagree": 0}, "on_each_pair's_order": {"agree": 0, "disagree": 0, "too_close_to_tell": 1}, "mean_difference": 10.3, "mean_absolute_difference_as_percent_of_the_mean_size": 38.1, "mean_absolute_difference_in_changes_between_members_as_percent_of_their_mean_size": 44.4}}}, {"quantity": "the free energy of the whole reaction with the neutral reagent, between separate molecules with no explicit water at 25 °C, in kJ/mol", "methods_and_checks": ["Each cluster is a free molecule, whose name gives the bond that breaks after a dash, or as atoms 1 and 2 of its SMILES, and one step's rate isn't a film's etch rate. The functionals' values are def2-TZVPD single points by PySCF 2.15.1, in SMD water unless another continuum is named, on B3LYP-D4's structures, which a learned potential proposed, and with B3LYP-D4's vibrations. Any CCSD(T) is Psi4 1.11's DLPNO, with MP2's correction to the basis limit and ωB97M-V's solvation. The separate reactants are the cluster alone, and the etchant with its waters, each at 1 mol/L but for water, which is pure.", "Against eight measured equilibria, ωB97M-V's net reactions are 28 kJ/mol (109%) too favourable for the four in which HF replaces a borate's OH, and 6 (47%) off on average for the rest.", "Against the NBS tables (Wagman et al., J. Phys. Chem. Ref. Data 11, Suppl. 2, 1982), ωB97M-V in SMD hydrates a lone HF 14 kJ/mol (43%) too weakly, and a water 4 kJ/mol (16%) too strongly, which by itself makes the side with HF too high."], "members": [{"member": "SiF₃–OSi(OH)₃", "ωB97M-V": -12.5, "PBE0-D3(BJ)": -11.0, "r²SCAN-D4": -15.7, "LC-ωPBE-D3(BJ)": -8.5, "CCSD(T)": -12.9, "ωB97M-V in C-PCM": -8.7}, {"member": "SiF₃–OB(OH)₂", "ωB97M-V": -26.4, "PBE0-D3(BJ)": -26.2, "r²SCAN-D4": -29.8, "LC-ωPBE-D3(BJ)": -24.7, "CCSD(T)": -27.9, "ωB97M-V in C-PCM": -23.2}, {"member": "SiF₃–OB(OH)₃⁻", "ωB97M-V": 15.8, "PBE0-D3(BJ)": 15.1, "r²SCAN-D4": 12.0, "LC-ωPBE-D3(BJ)": 17.3, "CCSD(T)": 13.0, "ωB97M-V in C-PCM": 27.5}, {"member": "SiF₃–OPO(OH)₂", "ωB97M-V": -36.2, "PBE0-D3(BJ)": -34.7, "r²SCAN-D4": -39.6, "LC-ωPBE-D3(BJ)": -32.5, "CCSD(T)": -36.9, "ωB97M-V in C-PCM": -34.5}, {"member": "SiF₃–OAs(OH)₂", "ωB97M-V": -14.2, "PBE0-D3(BJ)": -15.7, "r²SCAN-D4": -21.1, "LC-ωPBE-D3(BJ)": -12.7, "CCSD(T)": -18.5, "ωB97M-V in C-PCM": -14.4}, {"member": "SiF₃–OGe(OH)₃", "ωB97M-V": -15.2, "PBE0-D3(BJ)": -14.6, "r²SCAN-D4": -19.8, "LC-ωPBE-D3(BJ)": -11.6, "CCSD(T)": -18.0, "ωB97M-V in C-PCM": -12.3}, {"member": "SiF₃–OSO₂OH", "ωB97M-V": -61.4, "PBE0-D3(BJ)": -60.6, "r²SCAN-D4": -63.9, "LC-ωPBE-D3(BJ)": -58.8, "CCSD(T)": -62.6, "ωB97M-V in C-PCM": -57.4}], "agreement": {"margin": 4.0, "all methods": {"on_each_member's_sign": {"agree": 7, "disagree": 0}, "on_each_pair's_order": {"agree": 18, "disagree": 0, "too_close_to_tell": 3}}, "PBE0-D3(BJ) against ωB97M-V": {"on_each_member's_sign": {"agree": 7, "disagree": 0}, "on_each_pair's_order": {"agree": 18, "disagree": 0, "too_close_to_tell": 3}, "mean_difference": 0.343, "mean_absolute_difference_as_percent_of_the_mean_size": 3.7, "mean_absolute_difference_in_changes_between_members_as_percent_of_their_mean_size": 4.8}, "r²SCAN-D4 against ωB97M-V": {"on_each_member's_sign": {"agree": 7, "disagree": 0}, "on_each_pair's_order": {"agree": 18, "disagree": 0, "too_close_to_tell": 3}, "mean_difference": -3.97, "mean_absolute_difference_as_percent_of_the_mean_size": 15.3, "mean_absolute_difference_in_changes_between_members_as_percent_of_their_mean_size": 5.6}, "LC-ωPBE-D3(BJ) against ωB97M-V": {"on_each_member's_sign": {"agree": 7, "disagree": 0}, "on_each_pair's_order": {"agree": 18, "disagree": 0, "too_close_to_tell": 3}, "mean_difference": 2.66, "mean_absolute_difference_as_percent_of_the_mean_size": 10.2, "mean_absolute_difference_in_changes_between_members_as_percent_of_their_mean_size": 4.7}, "CCSD(T) against ωB97M-V": {"on_each_member's_sign": {"agree": 7, "disagree": 0}, "on_each_pair's_order": {"agree": 18, "disagree": 0, "too_close_to_tell": 3}, "mean_difference": -1.96, "mean_absolute_difference_as_percent_of_the_mean_size": 7.5, "mean_absolute_difference_in_changes_between_members_as_percent_of_their_mean_size": 6.0}, "ωB97M-V in C-PCM against ωB97M-V": {"on_each_member's_sign": {"agree": 7, "disagree": 0}, "on_each_pair's_order": {"agree": 18, "disagree": 0, "too_close_to_tell": 3}, "mean_difference": 3.87, "mean_absolute_difference_as_percent_of_the_mean_size": 15.1, "mean_absolute_difference_in_changes_between_members_as_percent_of_their_mean_size": 14.1}}}]}